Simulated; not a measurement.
{"formula": "AlRuIrO6", "space_group": "P-31c", "property": "orbital make-up of the electronic states", "method": {"name": "r²SCAN, with Löwdin's projections of the states", "program": "our DFT code", "known_error": "In our tests on 61 crystals, our DFT code and VASP agreed within 0.05 eV on a centre and 1 point on a share nine times in ten, but another choice of orbitals often changes a share by 10 to 60% of itself, and typically moves a centre by 0.1 eV, or by 0.3 for an early metal's d and 0.7 for a metal's p."}, "notes": ["Our DFT code projects the states on free atoms' orbitals, made orthogonal by Löwdin's method, and our own script averages over energy, so counts and shares are approximate.", "A shell's centre is the mean energy of the middle 80% of its filled states, over all its element's atoms, and its marks are the means around their 10% and 90% points. Its count includes its share of the bonds, so a formally empty shell has one too.", "What a shell has below the lowest energy that is counted, as in the 2s bands of N, O and F, is left out, so its count can be short.", "Energies are from the Fermi level, and states are counted down to −12 eV. A shell may have gaps between its marks, so its centre is a mean and needn't be a level. Weight in a distant band can pull a mark far out, and the centre too.", "Densities of states are of both spins, and are converged to about 5%, except beside narrow peaks and in dips. Those at the Fermi level are averaged over about 0.1 eV, so beside a steep edge they take in its tail.", "The rest of the states lies in shells that aren't named, such as most elements' outer s, or in no orbital, as between the atoms. Most metals' empty p shells aren't projected on, so their neighbours' counts and shares take in part of that weight.", "These states are calculated without spin–orbit coupling, which would split Ir 5d.", "The remaining notes are on the crystal's structure and ground state.", "Without a U, r²SCAN can turn an insulating oxide or halide with moments into a metal.", "The magnetic orders were compared without spin–orbit coupling, which is strong on Ru, and can change which is lowest.", "r²SCAN can give a metal moments that are too large, or that the real one lacks, and can choose the wrong order."], "values": {"filled_shells": {"Al 3p": {"electrons_per_atom": 0.6, "centre_eV": -6.02, "lower_mark_eV": -8.0, "upper_mark_eV": -2.8}, "Ru 4d": {"electrons_per_atom": 5.8, "centre_eV": -3.97, "lower_mark_eV": -7.8, "upper_mark_eV": -0.7}, "Ir 5d": {"electrons_per_atom": 6.6, "centre_eV": -3.82, "lower_mark_eV": -7.8, "upper_mark_eV": -0.4}, "O 2p": {"electrons_per_atom": 4.9, "centre_eV": -4.65, "lower_mark_eV": -7.7, "upper_mark_eV": -1.7}}, "states_at_the_fermi_level_per_eV_per_atom": 0.41, "mean_states_per_eV_per_atom_in_ranges_from_the_fermi_level": {"−1.5 to 0 eV": 0.47, "−0.3 to 0 eV": 0.5, "0 to 0.3 eV": 0.47, "0 to 1.5 eV": 0.3}, "shares_at_the_fermi_level_percent": {"O 2p": 41, "Ir 5d": 36, "Ru 4d": 20, "the rest": 2}, "states_at_the_fermi_level_per_eV_per_atom_of_its_element": {"Al 3p": 0.018, "Ru 4d": 0.73, "Ir 5d": 1.31, "O 2p": 0.25}}, "structure": {"cell": {"a": 4.919, "c": 8.394}, "sites": [["Al", "2c", "1/3", "2/3", 0.25], ["Ru", "2b", 0, 0, 0], ["Ir", "2d", "2/3", "1/3", 0.25], ["O", "12i", 0.0138, 0.3434, 0.1278]], "relaxed_in": "r²SCAN", "starting_structure": "a calculated one from the Alexandria database"}, "ground_state": {"method": "r²SCAN", "program": "our DFT code", "energy_above_hull_meV_per_atom": 82, "magnetic_order": "ferromagnetic"}, "notes_on_the_results": {"notes": ["Within 1.5 eV of the Fermi level the density of states, per eV and atom and averaged over about 0.1 eV, is highest (0.67) at −0.35 eV. It stays above half of that from −0.58 to +0.53 eV. Within 1.5 eV of the Fermi level it is lowest (0.000) at the upper end of that range."]}, "run_times": {"this_property": ["Our DFT code, r²SCAN single point with density of states (18 atoms, 320 k-points, 2,048-point k-mesh for the density of states, spin-polarised): 39 s on 16 vCPUs (AMD EPYC)."]}}